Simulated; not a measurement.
{"formula": "In3CrF6", "space_group": "R-3", "property": "magnetic ordering temperature, exchange couplings and magnons", "method": {"name": "r²SCAN+U (U = 1 eV on Cr) fit to collinear orders' energies, with a classical Monte Carlo", "program": "The DFT code and UppASD 6.0.2", "known_error": "On oxides and fluorides with a U it was mostly too low, and came within a quarter of the measured ordering temperature for 7 of 9 in our first test but only 1 of 11 in a second, where it gave 0.1 to 2 times the measured one, and it was far too high for a ferromagnetic iodide."}, "notes": ["These values belong to the calculated collinear order, which may well not be the real one, and another order would have others.", "The couplings are from the energies of collinear orders, with the relaxed crystal held. 13 runs were made, in cells of up to 40 atoms. The k-meshes have 16 to 32 points.", "The Curie–Weiss temperature is much rougher than an ordering temperature, and can have the wrong sign where couplings compete.", "With the same couplings, quantum spins S would have mean-field and Curie–Weiss temperatures (S + 1)/S times as large as these classical ones.", "With a U the couplings and magnons may still be too strong. Classical spins order too low, which can hide that in the temperature.", "An element's sites are numbered as they come in the structure.", "The remaining notes are on the crystal's structure and ground state.", "In our tests on five chlorides and bromides, the gap in r²SCAN with a U was up to 1.5 eV too narrow. We have tested no fluoride, whose gap may be several eV too narrow.", "r²SCAN+U can choose the wrong magnetic order, or give one to a crystal that really has none."], "caution": "Some of these results are doubtful; see the notes after them.", "values": {"curie_temperature_K": null}, "structure": {"cell": {"a": 8.914, "c": 14.353}, "sites": [["In", "18f", 0.0294, 0.2395, 0.2502], ["Cr", "3a", 0, 0, 0], ["Cr", "3b", 0, 0, 0.5], ["F", "18f", 0.0898, 0.2071, 0.5738], ["F", "18f", 0.0991, 0.8951, 0.9223]], "relaxed_in": "r²SCAN+U (U = 1 eV on Cr)", "starting_structure": "a calculated one from the Alexandria database"}, "ground_state": {"method": "r²SCAN+U", "program": "dft", "energy_above_hull_meV_per_atom": 20, "magnetic_order": "ferromagnetic", "kind_of_order_is_decided_in_this_method": false}, "notes_on_the_results": {"notes": ["The fit is too poor for any of the figures below to be given as a value. Such a misfit comes from couplings of more than two spins, from orbitals that are filled differently in different orders, or from longer couplings than could be fitted.", "They are fitted to E = −Σ J e·e over pairs of unit vectors, so a positive J favours parallel spins. There are 6 couplings, out to 8.9 Å, which take in those of longer bonds. Of the couplings, 4 are too small to tell from none, and taken as none. The fit misses the energies by 0.00 meV per spin, where those energies span 0.07 meV per spin. The spins are Cr1 3.0 and Cr2 3.0 μB, by the orders' net moments.", "The chief couplings in meV, each with the first atom's number of such neighbours: Cr1–Cr2 −0.01 (6 at 5.68 Å), +0.02 (2 at 7.18 Å).", "All of one atom's couplings add up to: Cr1 −0.03, Cr2 −0.03 meV.", "Cooled in UppASD, the model ends in a spiral with a period of about 7.7 Å, 0.06 meV per spin below this order. In that state the Cr1–Cr2 pairs at 5.68 Å that are parallel in this order have a mean cosine of −0.63, and the Cr1–Cr2 pairs at 7.18 Å that are parallel in this order have a mean cosine of +0.88.", "In a classical Monte Carlo (UppASD) the cooled state orders at 0.19 K, against 0.32 K in mean field. That state isn't the collinear order that was calculated. The Curie–Weiss temperature is −0.13 K.", "The remaining notes are on the crystal's structure and ground state.", "The magnetic order is undecided, since the lowest states are too close to rank with confidence.", "The gap depends on the order: in r²SCAN+U and on the same k-points, another state, with opposed spins and no net moment, has a gap that is 0.18 eV wider."]}, "run_times": {"this_property": ["r²SCAN+U single point, 11 runs (40 atoms, spin-polarised): from 11 s (16 k-points) to 25 s (18 k-points) on 16 vCPUs (AMD EPYC), summing to 3.2 min.", "r²SCAN+U single point, 2 runs (20 atoms, 32 k-points, spin-polarised): 18 s each on 4 vCPUs (AMD EPYC).", "UppASD, classical Heisenberg Monte Carlo temperature scan with the model's ground state (2 spins and 8 couplings per cell, supercells of some thousands of spins): 26 s on 16 vCPUs (AMD EPYC).", "Together these used 60 vCPU-minutes."]}}